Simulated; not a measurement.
{"formula": "LaBiO3", "space_group": "R3c", "property": "electronic permittivity and Born charges", "method": {"name": "HSE06 perturbation theory, with the ions held, on the structure from r²SCAN", "program": "dft", "known_error": "In our tests of HSE06 on 19 crystals without moments, the electronic permittivity was typically 2% from the measured one, and at worst 35% too low."}, "notes": ["The indices and the reflectance, at normal incidence, hold well below the gap and above the vibrations, and the polarisability is by Clausius and Mossotti's relation. A single permittivity is a mean over directions, and the single index and the reflectance follow from the mean electronic permittivity. The principal indices are listed lowest first, and the birefringence is their spread.", "Tensors have x along a and y in the plane of a and b, and a Born tensor is that of the atom at its site's listed position, with a row for each direction of the field.", "The structure's stability wasn't tested in HSE06.", "The values leave out spin–orbit coupling.", "The remaining notes are on the crystal's structure and ground state.", "With spin–orbit coupling a gap in r²SCAN is usually too narrow, so it needn't be nearer the real one than the gap without."], "structure": {"cell": {"a": 6.343, "c": 14.748}, "sites": [["La", "6a", 0, 0, 0], ["Bi", "6a", 0, 0, 0.2247], ["O", "18b", 0.0137, 0.27, 0.1279]], "relaxed_in": "r²SCAN", "starting_structure": "a calculated one from the Materials Project"}, "values": {"electronic_permittivity": 4.78, "refractive_index": 2.19, "principal_refractive_indices": [2.157, 2.201, 2.201], "birefringence": 0.044, "reflectance_below_the_gap": 0.139, "electronic_polarisability_Å3_per_formula_unit": 11.4, "electronic_permittivity_tensor": [[4.84, 0, 0], [0, 4.84, 0], [0, 0, 4.65]], "born_charges_e": [{"site": "La", "mean": 4.08, "tensor": [[4.25, 0.26, 0], [-0.26, 4.25, 0], [0, 0, 3.73]]}, {"site": "Bi", "mean": 4.24, "tensor": [[4.39, -0.43, 0], [0.43, 4.39, 0], [0, 0, 3.94]]}, {"site": "O", "mean": -2.77, "tensor": [[-2.43, 0.6, -0.83], [0.27, -3.33, 0.23], [-0.8, 0.04, -2.56]]}]}, "ground_state": {"method": "r²SCAN", "program": "dft", "energy_above_hull_meV_per_atom": 83, "magnetic_order": "none"}, "notes_on_the_results": {"notes": ["The remaining notes are on the crystal's structure and ground state.", "Without spin–orbit coupling, a wide gap in r²SCAN of an oxide of Bi is typically within about 10% of the measured edge of absorption."]}, "run_times": {"this_property": ["HSE06 single point (10 atoms, 16 k-points): 7 s on 16 vCPUs (AMD EPYC).", "HSE06 DFPT permittivity and Born charges with their ground state, 2 runs (10 atoms): 1.8 min (16 k-points) and 3.6 min (4×4×4 k-mesh) on 16 vCPUs (AMD EPYC).", "Together these used 89 vCPU-minutes."]}}